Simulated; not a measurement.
{"material": "amorphous SiO₂/largely crystalline HfO₂ with an oxide layer of 50% Pr and 50% W", "family": "dipole layers between amorphous silica and largely crystalline hafnia", "design": {"dopant": "Pr", "codopant": "W", "share": 50}, "added_cations_1e14_per_cm2": {"Pr": 3.63, "W": 3.63}, "method": "Learned potentials made this structure. NEP89 quenched the two films, and PET-MAD relaxed them, and then, with every mass set to 25 u, melted the middle of the stack at 5000 K, held it at 3200 K for 4.5 ps, cooled it to 1400 K in 9 ps and then to 100 K, and relaxed it. r²SCAN in our DFT code at 500 eV (PAW, Γ point, dipole correction) then relaxed it for up to 12 steps, towards 0.12 eV/Å. Atoms tagged 0 stayed where the potentials put them, and those tagged 2 moved as one body. The undoped stacks' and crystalline oxides' values were calculated beforehand in our DFT code, with the same PAW files. A threshold shift is the vacuum step of a blank, which is the same stack with a layer of HfO₂, less this stack's. The learned potential is poor for open 4f shells, so it melted La in place of Pr, and only the DFT relaxation tells the two apart. There Pr is trivalent, with its 4f electrons held in the core, so their levels are left out of the gap.", "check_against_measurements": "This method missed its check: for six elements, differences between mean shifts were 0.32 V off, where 0.25 was allowed and predicting no change gives 0.44. That supports a large change's direction, and not its size. The other quantities are unchecked. No measured shift was compared for Pr. No measured shift was compared for W.", "limits": "There is no silicon channel, gate metal or fixed charge, and the layer was put at the interface by hand. The potentials have no explicit long-range electrostatics. PET-MAD's energies favour large dipoles more than r²SCAN's do, so it probably exaggerates differences between layers. The slab's free faces can set its gap. The melt's height is fixed by an assumed volume for each oxide, which the added thickness mostly repeats.", "note": "This is one small glass. Its step scatters from glass to glass by 0.6 to 1.2 V, depending on the layer, so only the mean of many is a prediction. A state's shares are as our DFT code divides it among the atoms, and another division would give other shares.", "caution": "Some of these results are doubtful; see the notes after them.", "zero_of_the_shifts": "The blank only adds HfO₂ to HfO₂, which should shift nothing, yet its vacuum step lies 0.26 ± 0.05 V from that of the stack with no layer, for an unknown cause. So the zero of these shifts is unsure by about that much, and those from the blank were mostly more negative than the measured ones.", "threshold_shift_of_all_cells_V": {"mean": -0.408, "standard_error": 0.081, "cells": 127, "mean_from_the_stack_with_no_layer": -0.145}, "r2SCAN": {"vacuum_step_hafnia_less_silica_eV": 0.785, "slab_gap_eV": 2.524, "highest_filled_state_shares": {"Si": 0.0, "O": 0.96, "Hf": 0.04, "Pr": 0.0, "W": 0.0}, "lowest_empty_state_shares": {"Si": 0.0, "O": 0.37, "Hf": 0.03, "Pr": 0.02, "W": 0.58}, "threshold_shift_V": -2.618, "largest_force_left_eV_per_angstrom": 0.804, "dopants": {"Pr": {"effective_coordination_number": 5.6, "oxygen_bond_angstrom": 2.411, "share_of_its_oxygens_on_Si": 0.16, "share_of_its_oxygens_on_Hf": 0.76}, "W": {"effective_coordination_number": 4.27, "oxygen_bond_angstrom": 1.82, "share_of_its_oxygens_on_Si": 0.25, "share_of_its_oxygens_on_Hf": 0.4}}, "Si_O_Si_bridges": 44, "oxygens_on_one_Si": 8, "O_O_bonds": 0}, "structure_from_the_learned_potentials": {"cell_angstrom": [10.5, 10.5, 30.0], "elements": "Si O O O O Si O Si O O O O O O O O Si O O O O Si Si O Si Si Si Si O O O O O O O O O Si O O O Si Si O O O Si O Si Si Si Si O O Si O O O O O O O Si Si O O Si Si O Si O O Hf O O O Hf O O Hf O Hf Hf Hf O O O Hf Hf Hf O O O O O O O O O O O Hf O Hf Hf O O O Hf Hf O Hf O Hf O O O O O Hf Hf O O O O O Hf O O O O Hf Hf O Hf O O O O O O O Hf Hf Pr O O O Pr W O W O O Pr O O O O O Pr W O O W O O O O O", "tags": "11111001100110100000000001110111011111111100100110011011011010110000000121211111112121121212121212212222112111111121222221222111221221112222122211111111111111111111111111", "positions_angstrom": [[1.614, 9.449, 11.266], [6.101, 1.772, 11.082], [8.081, 5.78, 17.407], [2.478, 7.987, 11.145], [4.206, 0.412, 10.166], [8.188, 0.898, 6.716], [1.486, 5.811, 5.067], [4.596, 2.022, 10.5], [10.373, 4.944, 13.327], [5.612, 6.841, 7.064], [10.018, 4.666, 8.326], [8.339, 3.03, 10.348], [9.67, 1.259, 11.782], [2.063, 1.444, 7.687], [8.815, 8.907, 10.194], [3.98, 1.221, 5.739], [5.26, 0.381, 6.309], [0.76, 6.857, 7.383], [5.217, 0.581, 7.91], [10.128, 4.132, 5.82], [8.543, 2.496, 7.043], [6.962, 6.324, 7.862], [1.515, 7.2, 5.976], [6.756, 0.891, 5.904], [4.861, 9.972, 9.018], [2.551, 6.325, 10.854], [9.826, 2.373, 10.631], [7.834, 6.626, 16.042], [9.312, 0.175, 5.742], [4.657, 3.362, 9.554], [4.102, 5.902, 10.493], [2.092, 5.34, 12.082], [3.102, 7.544, 6.19], [0.2, 8.998, 11.869], [7.681, 2.77, 12.907], [3.48, 2.349, 11.592], [6.252, 9.4, 9.73], [1.015, 4.143, 12.47], [1.551, 10.213, 9.829], [10.41, 1.693, 9.253], [6.32, 5.514, 9.106], [7.132, 3.048, 11.459], [1.259, 4.335, 5.781], [4.125, 8.691, 8.325], [1.6, 5.905, 9.609], [7.865, 5.227, 6.997], [2.407, 1.551, 6.057], [9.013, 7.052, 12.28], [9.526, 6.298, 13.67], [0.943, 5.465, 8.204], [9.067, 4.085, 7.076], [7.764, 9.146, 9.021], [6.184, 4.373, 11.374], [0.387, 9.993, 7.606], [9.141, 8.606, 11.761], [8.008, 9.511, 12.525], [1.448, 0.438, 5.361], [8.402, 8.097, 16.148], [3.888, 1.135, 13.891], [7.754, 7.709, 8.295], [0.352, 3.547, 11.108], [8.077, 10.421, 8.061], [5.261, 4.823, 10.108], [2.732, 1.584, 12.824], [0.643, 8.482, 5.424], [5.111, 9.277, 5.985], [0.287, 9.986, 5.983], [4.492, 8.036, 6.868], [2.027, 2.975, 5.323], [0.948, 0.635, 8.608], [1.867, 4.512, 7.284], [1.672, 2.793, 13.227], [8.48, 9.754, 23.394], [8.847, 4.554, 19.453], [4.6, 9.748, 24.88], [3.526, 2.775, 21.131], [10.136, 0.94, 20.708], [6.753, 1.545, 16.257], [6.202, 7.732, 19.096], [2.285, 6.366, 19.601], [6.041, 2.818, 21.163], [4.952, 8.012, 20.759], [0.646, 0.993, 24.491], [8.545, 1.008, 13.425], [7.365, 1.006, 23.111], [6.014, 6.2, 21.083], [6.243, 4.467, 19.169], [5.897, 1.0, 24.505], [7.471, 6.274, 19.645], [3.237, 6.238, 23.4], [6.164, 1.406, 19.078], [1.791, 9.74, 24.919], [3.474, 6.212, 21.255], [4.6, 6.242, 24.882], [0.812, 9.732, 21.169], [1.792, 6.238, 24.919], [3.512, 7.985, 19.326], [7.045, 6.254, 24.933], [1.795, 2.739, 24.918], [8.751, 6.267, 21.309], [4.65, 4.498, 22.917], [0.648, 7.991, 24.496], [4.646, 0.996, 22.919], [0.647, 4.491, 24.494], [8.925, 1.626, 16.824], [8.778, 2.729, 21.31], [4.603, 2.75, 24.874], [4.861, 9.944, 16.062], [7.467, 2.795, 19.739], [10.108, 8.022, 20.784], [3.523, 4.741, 19.081], [4.871, 1.035, 20.719], [0.721, 4.961, 18.772], [10.238, 4.508, 20.921], [9.893, 1.005, 22.907], [9.227, 1.973, 14.964], [9.897, 7.999, 22.912], [4.65, 7.99, 22.922], [9.85, 9.754, 24.865], [5.896, 4.5, 24.507], [8.483, 6.254, 23.4], [3.496, 9.716, 21.305], [7.368, 8.002, 23.114], [7.046, 2.752, 24.927], [7.042, 9.752, 24.924], [8.806, 9.788, 21.11], [4.785, 4.478, 20.778], [5.963, 9.779, 20.755], [2.119, 0.991, 23.103], [9.851, 6.249, 24.873], [8.81, 1.301, 19.109], [8.481, 2.755, 23.396], [3.236, 9.742, 23.402], [8.07, 3.352, 17.479], [2.214, 9.677, 19.7], [10.319, 5.366, 16.248], [9.894, 4.502, 22.911], [2.123, 7.989, 23.11], [7.367, 4.507, 23.116], [2.119, 4.49, 23.105], [0.732, 2.812, 20.645], [9.853, 2.75, 24.867], [5.898, 7.998, 24.509], [3.235, 2.742, 23.396], [7.45, 9.696, 18.929], [2.247, 0.076, 12.301], [6.169, 6.709, 16.114], [1.153, 9.014, 16.325], [2.203, 2.589, 18.861], [4.776, 6.566, 14.889], [10.0, 10.143, 14.283], [10.095, 8.989, 15.627], [4.996, 7.629, 13.42], [0.042, 2.851, 17.327], [5.635, 9.605, 12.403], [6.45, 0.507, 13.924], [0.84, 6.195, 21.046], [3.539, 0.729, 19.218], [4.256, 2.248, 16.329], [8.813, 7.786, 19.269], [5.813, 3.89, 16.954], [9.795, 4.514, 17.632], [3.326, 6.901, 15.723], [1.031, 8.0, 19.266], [5.197, 0.982, 15.403], [9.273, 10.182, 16.902], [4.832, 4.813, 14.701], [0.917, 0.653, 19.106], [8.208, 5.926, 14.607], [10.328, 7.446, 14.483]]}, "structure_after_r2SCAN": {"cell_angstrom": [10.5, 10.5, 30.0], "elements": "Si O O O O Si O Si O O O O O O O O Si O O O O Si Si O Si Si Si Si O O O O O O O O O Si O O O Si Si O O O Si O Si Si Si Si O O Si O O O O O O O Si Si O O Si Si O Si O O Hf O O O Hf O O Hf O Hf Hf Hf O O O Hf Hf Hf O O O O O O O O O O O Hf O Hf Hf O O O Hf Hf O Hf O Hf O O O O O Hf Hf O O O O O Hf O O O O Hf Hf O Hf O O O O O O O Hf Hf Pr O O O Pr W O W O O Pr O O O O O Pr W O O W O O O O O", "tags": "11111001100110100000000001110111011111111100100110011011011010110000000121211111112121121212121212212222112111111121222221222111221221112222122211111111111111111111111111", "positions_angstrom": [[1.72, 9.467, 11.223], [6.145, 1.789, 11.222], [8.469, 5.828, 17.135], [2.564, 7.991, 11.09], [4.297, 0.419, 10.199], [8.188, 0.898, 6.716], [1.486, 5.811, 5.067], [4.676, 2.027, 10.546], [10.382, 4.938, 13.184], [5.612, 6.841, 7.064], [10.018, 4.666, 8.326], [8.37, 3.013, 10.438], [9.73, 1.322, 11.914], [2.063, 1.444, 7.687], [8.843, 8.98, 10.17], [3.98, 1.221, 5.739], [5.26, 0.381, 6.309], [0.76, 6.857, 7.383], [5.217, 0.581, 7.91], [10.128, 4.132, 5.82], [8.543, 2.496, 7.043], [6.962, 6.324, 7.862], [1.515, 7.2, 5.976], [6.756, 0.891, 5.904], [4.861, 9.972, 9.018], [2.606, 6.327, 10.822], [9.856, 2.351, 10.696], [8.071, 6.778, 15.894], [9.312, 0.175, 5.742], [4.782, 3.333, 9.562], [4.146, 5.867, 10.456], [2.143, 5.343, 12.039], [3.102, 7.544, 6.19], [0.288, 9.033, 11.76], [7.775, 2.849, 13.039], [3.498, 2.378, 11.557], [6.266, 9.39, 9.696], [1.06, 4.147, 12.392], [1.66, 10.233, 9.78], [10.383, 1.631, 9.297], [6.367, 5.514, 9.117], [7.197, 3.064, 11.586], [1.259, 4.335, 5.781], [4.125, 8.691, 8.325], [1.636, 5.916, 9.582], [7.865, 5.227, 6.997], [2.407, 1.551, 6.057], [9.095, 7.071, 12.104], [9.628, 6.344, 13.497], [0.943, 5.465, 8.204], [9.067, 4.085, 7.076], [7.779, 9.147, 9.015], [6.248, 4.386, 11.412], [0.387, 9.993, 7.606], [9.23, 8.661, 11.723], [8.157, 9.548, 12.559], [1.448, 0.438, 5.361], [8.661, 8.236, 15.949], [3.87, 1.28, 13.935], [7.754, 7.709, 8.295], [0.441, 3.531, 11.017], [8.077, 10.421, 8.061], [5.336, 4.803, 10.133], [2.761, 1.62, 12.803], [0.643, 8.482, 5.424], [5.111, 9.277, 5.985], [0.287, 9.986, 5.983], [4.492, 8.036, 6.868], [2.027, 2.975, 5.323], [0.948, 0.635, 8.608], [1.867, 4.512, 7.284], [1.691, 2.819, 13.178], [9.036, 9.953, 23.09], [9.376, 4.725, 19.158], [5.155, 9.946, 24.576], [4.079, 2.975, 20.823], [10.713, 1.171, 20.426], [6.881, 1.79, 15.886], [6.727, 7.899, 18.808], [2.817, 6.59, 19.309], [6.589, 3.002, 20.908], [5.472, 8.2, 20.462], [1.201, 1.192, 24.187], [8.645, 1.079, 13.642], [7.92, 1.204, 22.806], [6.562, 6.368, 20.789], [6.773, 4.583, 18.861], [6.452, 1.199, 24.2], [8.0, 6.44, 19.357], [3.793, 6.437, 23.096], [6.716, 1.563, 18.821], [2.346, 9.939, 24.614], [4.03, 6.441, 20.947], [5.155, 6.441, 24.577], [1.385, 10.03, 20.758], [2.347, 6.437, 24.614], [4.034, 8.212, 18.996], [7.6, 6.453, 24.628], [2.35, 2.938, 24.613], [9.309, 6.449, 20.997], [5.205, 4.697, 22.612], [1.203, 8.19, 24.191], [5.201, 1.194, 22.615], [1.202, 4.69, 24.19], [10.214, 1.595, 17.013], [9.343, 2.919, 21.009], [5.158, 2.949, 24.569], [4.92, 10.32, 16.232], [7.986, 2.966, 19.494], [10.648, 8.229, 20.469], [4.04, 4.964, 18.818], [5.407, 1.205, 20.446], [1.205, 5.263, 18.502], [10.79, 4.724, 20.62], [10.448, 1.204, 22.603], [9.596, 1.808, 15.123], [10.452, 8.198, 22.607], [5.205, 8.189, 22.618], [10.405, 9.953, 24.561], [6.452, 4.699, 24.202], [9.038, 6.453, 23.096], [4.018, 9.907, 20.967], [7.923, 8.201, 22.81], [7.601, 2.95, 24.622], [7.598, 9.951, 24.619], [9.374, 9.981, 20.795], [5.318, 4.671, 20.492], [6.5, 9.96, 20.51], [2.674, 1.189, 22.799], [10.406, 6.448, 24.569], [9.345, 1.452, 18.879], [9.036, 2.954, 23.091], [3.791, 9.94, 23.097], [8.907, 3.29, 17.194], [2.754, 9.898, 19.305], [10.736, 5.624, 15.973], [10.45, 4.701, 22.606], [2.678, 8.188, 22.806], [7.923, 4.706, 22.811], [2.674, 4.689, 22.8], [1.273, 3.004, 20.295], [10.408, 2.949, 24.563], [6.454, 8.197, 24.204], [3.791, 2.941, 23.092], [7.979, 9.856, 18.694], [2.35, 0.092, 12.259], [6.421, 6.853, 16.044], [1.617, 8.998, 15.89], [2.882, 2.869, 18.567], [5.047, 6.597, 14.798], [10.274, 10.163, 14.131], [10.464, 8.992, 15.427], [5.174, 7.715, 13.374], [0.964, 3.208, 17.017], [5.826, 9.668, 12.346], [6.48, 0.531, 13.888], [1.394, 6.41, 20.77], [4.048, 0.947, 18.931], [4.489, 2.611, 16.354], [9.359, 7.929, 18.961], [6.556, 3.967, 16.615], [10.349, 4.691, 17.352], [3.565, 6.729, 15.611], [1.551, 8.215, 18.958], [5.223, 1.243, 15.365], [9.86, 10.137, 16.828], [5.321, 4.898, 14.488], [1.324, 0.879, 18.504], [8.324, 6.039, 14.455], [10.515, 7.481, 14.211]]}, "notes_on_the_results": {"known_limit": "Where our DFT code holds a lanthanide's 4f shell in the core, it uses pslibrary's PAW files with an added f projector. That projector was set by agreement with VASP, so a repeat in VASP isn't wholly independent. "}, "run_times": ["melt and quench of 2 cells with the learned potential PET-MAD, 64 runs (170 atoms): 2,576 to 5,684 s each on 4 vCPUs (AMD EPYC, Intel Xeon).", "r²SCAN relaxation in our DFT code, 128 runs (170 atoms): 158 to 1,750 s each on 16 vCPUs (AMD EPYC, Intel Xeon).", "HSE06 single point in our DFT code, 4 runs (170 atoms): 580 to 999 s each on 16 vCPUs (AMD EPYC, Intel Xeon)."]}